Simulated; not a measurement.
{"formula": "AlN", "space_group": "P6_3mc", "property": "point defect", "of": {"defect": "Ag on Al's site"}, "method": {"name": "r²SCAN supercell at one k-point, searched from several starting structures in PBEsol, corrected for its size, and set against HSE06's band edges, with the energies of the states that are stable or nearly so from a larger supercell of 156 atoms", "program": "VASP 6.6.1, with our DFT code for the band edges and the permittivity, our DFT code for the search for higher spins, and pydefect 0.10.1 for the correction", "known_error": "Twenty-nine levels of Ti to Cu, nearly all in tetrahedral semiconductors, were 0.2 eV from measured ones on average, but both in gaps of over 3.5 eV were 0.8 too high; formation energies were 0.5 eV off for Schottky and Frenkel pairs, nearly all in halides, and a like calculation of neutral oxygen vacancies was 0.8 eV off; those tests had no larger supercell and no 4d or 5d guest."}, "notes": ["Charges from +4 to −4 were calculated, in a supercell of 64 atoms whose images lie 9.6 Å apart. There, at one mean-value k-point, away from Γ, VASP relaxed 42 defect structures with PBEsol, and then, with r²SCAN, the best at each charge that the defect held. A relaxation stops, often at its first step in the second functional, once it is predicted to gain under 4 meV more in the first or 8 meV in the second, and that gain is counted. One that runs out of steps may have up to 50 meV left. The size correction (after Kumagai and Oba) uses a static permittivity of 7.7 to 9.1 by axis.", "Where Ag has a partly filled d or f shell, its levels are less sure, since r²SCAN misplaces such a shell.", "The remaining notes are on the crystal's structure and ground state.", "The gap in r²SCAN is typically 20 to 30% too narrow, by our tests."], "caution": "Some of these results are doubtful; see the notes after them.", "structure": {"cell": {"a": 3.107, "c": 4.979}, "sites": [["Al", "2b", "1/3", "2/3", 0], ["N", "2b", "1/3", "2/3", 0.3816]], "relaxed_in": "r²SCAN", "starting_structure": "a measured one from the Crystallography Open Database"}, "values": {"host_band_gap_eV": 5.6, "stable_charges": null, "transition_levels": [{"charges": "+1/0", "above_valence_band_eV": null, "below_conduction_band_eV": null}, {"charges": "0/-1", "above_valence_band_eV": 1.98, "below_conduction_band_eV": 3.62}, {"charges": "-1/-2", "above_valence_band_eV": 2.77, "below_conduction_band_eV": 2.83}], "formation_energy_with_fermi_level_at_valence_band_top_eV": {"+1": null, "0": 6.14, "-1": 8.11, "-2": 10.88}, "formation_energy_with_fermi_level_in_mid_gap_eV": 5.28, "growth_for_these_energies": {"favours_the_defect": "most", "chemical_potentials_from_elements_at_0_K_eV": {"Ag": 0.0, "Al": -2.23}, "in_equilibrium_with": ["elemental Ag", "N₂ gas at 1000 K and 1 bar"]}, "unpaired_electrons": {"+1": 3, "0": 2, "-1": 1, "-2": 0}, "capture_of_a_carrier": {"charge_before": -1, "captures": "electron", "zero_phonon_line_eV": 2.83, "relaxation_energy_eV": 0.61, "mean_phonon_energy_meV": 77, "huang_rhys_factor": null, "classical_barrier_to_nonradiative_capture_eV": null, "emission_peak_if_radiative_eV": 2.22, "emission_width_at_300_K_eV": 0.54}}, "ground_state": {"method": "r²SCAN", "program": "our DFT code", "energy_above_hull_meV_per_atom": 0, "magnetic_order": "none"}, "notes_on_the_results": {"notes": ["Aligned by the mean electrostatic potential, HSE06's valence-band top lies 0.67 eV below r²SCAN's, and its conduction-band bottom 0.02 eV above r²SCAN's, whose gap is 4.91 eV with the supercell's settings. Unless it is said below, a deep level stays put while those edges move, so its depth changes by that edge's shift.", "With r²SCAN, VASP also relaxed the states that are stable or nearly so in a larger supercell, of 156 atoms whose images lie 12.3 Å apart, and corrected them likewise. That changed their energies by −0.01 eV at +1, +0.04 eV at 0, −0.02 eV at −1 and −0.01 eV at −2. The results include those changes, while the structures, the relaxation that follows a capture and any other state's energy are the first cell's. Counting from the valence-band top, the first cell alone gave (+1/0) at 1.23 eV; (0/−1) at 2.03 eV; (−1/−2) at 2.77 eV. Not all of that is settled.", "At a charge of −2, it has 4 N at 2.24 Å, where Al had 4 N at 1.89 Å. At a charge of −1, with one unpaired electron and 66% of the atoms' spin on one Ag and one N, it has 4 N at 2.15 to 2.20 Å, where Al had 4 N at 1.89 Å. At a charge of 0, with two unpaired electrons and 78% of the atoms' spin on one Ag and three N, it has 4 N at 2.13 to 2.17 Å, where Al had 4 N at 1.89 Å. At a charge of +1, with three unpaired electrons and 83% of the atoms' spin on one Ag and four N, it has 4 N at 2.13 Å, where Al had 4 N at 1.89 Å.", "Where a closed shell's last filled and first empty orbitals lay close in energy and were at least partly localised, our DFT code relaxed it in r²SCAN both without spin and as a triplet, in the first supercell. For the charge of +2, where they lay 0.21 eV apart, the triplet lies 0.31 eV higher than the closed shell once the spread carriers have moved with the band edges (0.36 eV lower before). So the spin at +2 is unsure in r²SCAN. The spins' order may differ in the larger supercell, where they weren't compared. No state with opposed spins and no net moment was sought.", "For the charge of +2 the higher spin is passed over only for how its spread carriers are counted. With the true, wider gap the defect might hold them otherwise than in r²SCAN, and that spin might then be the lower. So the energy at a charge of +2 turns on that, and isn't settled. That leaves the list of stable charges unsettled.", "At a charge of −1 the defect can capture an electron from the conduction-band bottom, which frees 2.83 eV. The atoms then move, by 1.8 amu^½ Å in mass-weighted distance, and give 0.61 eV to phonons, so the emission peaks at 2.22 eV. Of that relaxation, 0.25 eV is the correction for the cell's size, mostly for the ions' polarisation beyond it. The motion and its forces are only those within the cell. By the forces that set off that motion, the phonons' mean energy is 77 meV. That makes the band 0.51 eV wide at half its height in the cold, and 0.54 eV at 300 K. The classical barrier to capture and the Huang–Rhys factor are too sensitive to the small forces that were left on the initial structure to be given. Any error in HSE06's gap passes into these energies. Stiff modes rule the phonons' mean energy, so a Huang–Rhys factor made from it would be a lower bound. This isn't the light of a transition within Ag's own d or f shells, which wasn't calculated. In our tests in GaN, this method's emission peaks were 0.15 to 0.9 eV too low.", "This method gives each carrier all of its band edge's move from r²SCAN to HSE06, or none of it, though a carrier may really take a part. Carriers that several atoms near the defect share, or that spread widely only in the larger supercell, are given none, which may leave the calculated state too low at a charge of +4, +3, +2, +1, 0 and −1. So the energy at a charge of +4, +3, +2 or +1 turns on that, and isn't settled. That leaves the list of stable charges and the level (+1/0) unsettled.", "These numbers aren't settled, and are only for information. The charges that came out stable are +1, 0, −1 and −2. With the Fermi level at the valence-band top, the formation energy came out at 6.40 eV at a charge of +4, 6.32 eV at +3, 5.17 eV at +2 and 4.86 eV at +1. Counted from the valence-band top, the runs put the level (+1/0) at 1.28 eV.", "With the Fermi level at the valence-band top, the formation energy is 17.95 eV at a charge of −3 and 24.45 eV at −4. By these runs those charges are never stable, and in a larger cell the defect may not keep them.", "N₂ is taken as no richer than at 1000 K and 1 bar, and all else is at 0 K. With the Fermi level less than 0.16 eV below the conduction-band bottom its energy is below zero, so it would form until it had pushed the Fermi level back. The supercell's shape and volume were held, and the strain around this Ag reaches its images, so the formation energies may be too high or too low.", "Each charge's spin was chosen at a k-point that splits degenerate levels, and in PBEsol unless another came close there or a triplet was run as above, so a higher one may be the true one. Only the nearest neighbours are listed, so longer bonds may be left out. HSE06 often makes so wide a gap too narrow, by a few tenths of an eV or, in the widest, by over 2 eV, so levels may lie further from one edge or both than is given, and one just inside the true gap may be missed. The edges' error also passes into the formation energies of charged states, and of those with a shallow or localised carrier.", "The remaining notes are on the crystal's structure and ground state.", "Only estimates put some other structures of this formula higher, so one may still be lower. They rest partly on a stored DFT result in our DFT code's r²SCAN, and partly on structures that a learned potential relaxed, and DFT didn't."]}, "run_times": {"this_property": ["Our DFT code, r²SCAN single point (4 atoms, 320 k-points): 4 s on 4 vCPUs (AMD EPYC).", "Our DFT code, HSE06 single point (4 atoms, 144 k-points): 3 s on 16 vCPUs (AMD EPYC).", "Our DFT code, r²SCAN single point with band energies (4 atoms, 600 k-points, bands at 4 k-points): 4 s on 4 vCPUs (AMD EPYC).", "Our DFT code, r²SCAN DFPT Γ-point phonons, permittivity and Born charges with their ground state (4 atoms, 320 k-points, further k-points of its own for the field's response): 8 s on 4 vCPUs (Intel Xeon).", "pydefect, finite-size charge corrections, 49 runs: 1 to 4 s each on 4 vCPUs (AMD EPYC), summing to 2.1 min.", "Our DFT code, r²SCAN relaxation of a supercell's atoms, to compare its spins, 2 runs (64 atoms, 1 k-point): 52 s (2 steps) and 2.4 min (spin-polarised, 3 steps) on 4 vCPUs (Intel Xeon).", "Its runs, timed or not, include those on the perfect crystal, and any on an element, but not those behind its hull of competing phases."]}}